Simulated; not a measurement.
{"formula": "LaPd2Ga4", "space_group": "Pnma", "property": "relaxed structure and formation energy", "method": {"name": "r²SCAN", "program": "dft", "known_error": "On alloys and other crystals with few anions or none in our tests, it missed measured formation enthalpies by 0.05 eV per atom and volumes by 1.5% on average. Its competing phases and elements may have used any of our builds. Put on one zero, their energies agreed within 0.13 meV per atom in nine of ten, but about one magnetic run in fifty ended in another state."}, "notes": ["A learned potential took the relaxation's first steps, and DFT finished it. No distortion of lower symmetry was looked for, except any that an order of spins or orbitals brings, so the crystal may be unstable against one.", "The hull is built from a list of measured and predicted phases of these elements, in the same method. Most of those were relaxed by a learned potential and then loosely by DFT, which in a few left the potential's cell as it was.", "In our tests the cohesive energies of 22 transition metals missed by 0.4 eV per atom on average, and a compound carries its elements' errors in proportion.", "The states at the Fermi level are averaged over about 0.1 eV.", "A label such as Pd1 counts that element's sites, in the structure's order.", "The formation energy is relative to double hcp La, fcc Pd (ferromagnetic in r²SCAN, unlike the real metal; the moments lower that metal by about 10 meV per Pd atom) and α-Ga.", "Our list of phases has no other structure of this formula, so none was compared."], "caution": "Some of these results are doubtful; see the notes after them.", "structure": {"cell": {"a": 17.468, "b": 4.276, "c": 6.972}, "sites": [["La", "4c", 0.1215, 0.25, 0.0152], ["Pd", "4c", 0.232, 0.25, 0.5477], ["Pd", "4c", 0.4638, 0.25, 0.8286], ["Ga", "4c", 0.0918, 0.25, 0.5], ["Ga", "4c", 0.3024, 0.25, 0.2324], ["Ga", "4c", 0.3144, 0.25, 0.8464], ["Ga", "4c", 0.4596, 0.25, 0.2419]], "relaxed_in": "r²SCAN", "before_relaxation": {"source": "a calculated one from the Alexandria database", "space_group": "Pnma", "cell": {"a": 17.668, "b": 4.436, "c": 6.671}, "sites": [["La", "4c", 0.1378, 0.25, 0.0108], ["Pd", "4c", 0.2188, 0.25, 0.5267], ["Pd", "4c", 0.4648, 0.25, 0.7574], ["Ga", "4c", 0.0745, 0.25, 0.4902], ["Ga", "4c", 0.3093, 0.25, 0.2208], ["Ga", "4c", 0.3169, 0.25, 0.8242], ["Ga", "4c", 0.4632, 0.25, 0.3219]]}}, "values": {"formation_energy_eV_per_atom": -0.732, "energy_above_hull_meV_per_atom": 38, "cohesive_energy_eV_per_atom": 4.09, "band_gap_eV": 0.0, "states_at_fermi_level_per_eV_per_atom": 0.36, "unenhanced_sommerfeld_coefficient_mJ_per_K2_per_mol_of_atoms": 0.84, "density_g_per_cm3": 8.04, "volume_Å3_per_atom": 18.6, "magnetic_order": "none", "dimensions_of_bonding": 3, "is_polar": false, "nearest_neighbours_Å": {"Pd–Ga": 2.47, "La–Ga": 3.2}, "neighbours": {"La": "11 Ga at 3.20 to 3.63 Å and 5 Pd (2 at 3.34, 2 at 3.40 and 1 at 3.65 Å)", "Pd1": "7 Ga at 2.47 to 2.68 Å and 2 La at 3.34 Å", "Pd2": "7 Ga at 2.53 to 2.88 Å, 3 La (2 at 3.40 and 1 at 3.65 Å) and 2 Pd at 3.45 Å", "Ga1": "4 Pd (1 at 2.47, 1 at 2.53 and 2 at 2.63 Å), 5 Ga (1 at 2.86, 2 at 2.87 and 2 at 2.90 Å) and 2 La at 3.42 and 3.63 Å [2 more Ga at 3.26 Å]", "Ga2": "3 Pd (1 at 2.52 and 2 at 2.57 Å), 6 Ga at 2.70 to 3.26 Å and 3 La (2 at 3.20 and 1 at 3.50 Å)", "Ga3": "4 Pd (1 at 2.53, 1 at 2.61 and 2 at 2.68 Å), 5 Ga (1 at 2.70, 2 at 2.90 and 2 at 3.06 Å) and 3 La (2 at 3.34 and 1 at 3.57 Å)", "Ga4": "3 Pd (2 at 2.57 and 1 at 2.88 Å), 4 Ga (1 at 2.75, 1 at 2.86 and 2 at 2.87 Å) and 3 La (2 at 3.20 and 1 at 3.30 Å)"}, "lowest_mixture_of_other_formulas": [{"formula": "LaPdGa3", "space_group": "Cmcm", "share_of_atoms": 0.714, "formation_energy_eV_per_atom": -0.816, "structure_is_by_analogy": true}, {"formula": "PdGa", "space_group": "P2_13", "share_of_atoms": 0.286, "formation_energy_eV_per_atom": -0.656, "structure_is_from": "the Materials Project"}], "energy_above_that_mixture_meV_per_atom": 38}, "notes_on_the_results": {"notes": ["The crystal's relaxation moved far from the starting structure.", "No lower state came from starting with parallel spins."]}, "run_times": {"relaxation_and_ground_state": ["The learned potential PET-MAD, first guess at the structure, which DFT may not use (28 atoms): 8 s on 4 vCPUs (AMD EPYC).", "r²SCAN single point (28 atoms, 24 k-points, spin-polarised): 79 s on 4 vCPUs (Intel Xeon).", "r²SCAN single point, 4 runs (28 atoms): from 7 s (80 k-points, light settings) to 37 s (80 k-points, spin-polarised, light settings) on 16 vCPUs, summing to 91 s.", "r²SCAN relaxation (28 atoms, 84 k-points, 9 steps): 95 s on 16 vCPUs (Intel Xeon).", "r²SCAN single point with band energies (28 atoms, 100 k-points, bands at 118 k-points): 72 s on 16 vCPUs (Intel Xeon).", "Together these used 75 vCPU-minutes."]}}